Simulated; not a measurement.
{"material": "Pm-3m BaZrO₃(100) on Fm-3m NbN(100)", "what": "A dielectric film's permittivity, and the inverse capacitance of its ideal interface, calculated in r²SCAN+rVV10", "check_against_measurements": "The interface capacitance from this method failed its check against measurements, so it is only an ideal, abrupt interface's and shouldn't be taken for a real device's. On six measured capacitors it did worse than guessing, being about 60 m²/F too low for two of amorphous Al₂O₃, for which sapphire stood in, and from 7 too low to 9 too high for the others. The permittivities were far better than guessing, but also missed the bars that were set beforehand: the static one through a few crystals with soft modes, and the electronic one narrowly.", "cell": {"method": "Both lattices are from r²SCAN+rVV10 in VASP, and the electrode is strained to fit the film. This is the pair's smallest fit, whose faces needn't be those that would grow. The learned potential PET-MAD, with D3's dispersion, relaxed 32 placings and chose the endings and how the two lie. r²SCAN+rVV10 in our DFT code then relaxed the stack to 0.01 eV/Å, within any symmetry that it nearly had, and with the electrode's last 3 Å held where that potential left it. The DFT runs have no spin. It wasn't searched for unstable modes, and nothing tests whether the two would react.", "film": {"bulk_lattice_lengths_A": [4.195, 4.195, 4.195], "atoms": 30, "thickness_between_outer_atoms_A": 23.1, "plane_at_the_interface_before_relaxing": "1 Zr and 2 O"}, "electrode": {"bulk_lattice_lengths_A": [4.404, 4.404, 4.404], "atoms": 20, "thickness_between_outer_atoms_A": 9.5, "plane_at_the_interface_before_relaxing": "2 Nb and 2 N", "strain_in_the_plane": "−4.8% and −4.8%"}, "shortest_distance_across": "2.14 Å, from the electrode's Nb to the film's O"}, "definitions": "The permittivity is along the film's normal. For a film of thickness t, 1/C per area is t/(ε ε₀) plus this one interface's inverse capacitance, and a capacitor's other interface adds its own. t counts from where the film would begin if all its atoms had the density of its middle, and each Å by which that plane is moved into the film adds 11.29/ε m²/F. A negative value only means that the film acts thinner than t. The added oxide thickness is the same quantity in Å of SiO₂. The electrode's imperfect screening is included. A small part of that, the Fermi level's rise within its bands, was worked out from its levels outside the program. Here t counts from 0.84 Å above the electrode's highest atom. Our DFT code's own output counts t from the input's dielectric_boundary, midway between the two sides, and lacks that small part, so it prints another value.", "with_relaxed_ions": {"method": "r²SCAN+rVV10, on 6×6 k-points with 0.15 eV of Gaussian smearing. A charged sheet over the film draws in 3×10¹² holes per cm², and the values come from a straight line through the potential's change in the film. The ions relax in its field, at 0 K, with the film free along its normal and in shear but clamped in its plane. Constant forces cancel those that the first relaxation left. Electrons were tried first, with frozen ions, and gave no value.", "program": "Our DFT code (PAW, 500 eV)", "known_error": "The permittivity was a median of 4% from measurements at room temperature, on 39 crystals, but four of the five measured above 30 came out 18 to 110% too high. The inverse capacitance failed its check, and in trials on about 40 stacks a thicker film, a tighter relaxation or an electrode's finer k-mesh moved it by up to 0.8 m²/F, but for one that then fell into another structure. Along one direction, this crystal's permittivity was 37% too high in a stack and 42% in the bulk.", "warnings": ["Some of these results are doubtful; see the notes after them."], "errors_from_the_lines_bend_and_any_leak_alone": {"permittivity": 1.0, "inverse_capacitance_m2_per_F": 0.07}, "static_permittivity": 48.9, "inverse_interface_capacitance_m2_per_F": 0.2, "added_oxide_thickness_A": 0.1, "notes_on_the_results": {"warnings": ["The gate stack's results may be inaccurate because the permittivity varies by 2.3% near the middle of the film. Use a thicker film of one material.", "So high a permittivity rests on a soft mode, and is very sensitive to the lattice and the temperature."]}}, "with_frozen_ions": {"method": "r²SCAN+rVV10, on 6×6 k-points with 0.15 eV of Gaussian smearing. A charged sheet over the film draws in 3×10¹² holes per cm², and the values come from a straight line through the potential's change in the film. The ions are frozen. Electrons were tried first, with frozen ions, and gave no value.", "program": "Our DFT code (PAW, 500 eV)", "known_error": "The permittivity was 5% too high on average, against 36 measured crystals. This inverse capacitance wasn't compared with measurements. A k-mesh twice as fine moved it by up to 0.3 m²/F on ten electrodes. VASP repeated it within 0.5 on five of the six stacks that had a value in both codes.", "errors_from_the_lines_bend_and_any_leak_alone": {"permittivity": 0.02, "inverse_capacitance_m2_per_F": 0.1}, "electronic_permittivity": 4.52, "inverse_interface_capacitance_m2_per_F": -2.7, "added_oxide_thickness_A": -0.9}, "bulk_crystal": {"method": "The dielectric response of the film's bulk crystal in r²SCAN+rVV10, along the film's normal, at 0 K and in a fixed cell", "program": "our DFT code", "known_error": "Against measurements, the electronic value was 5% too high on average (41 crystals). The static one was a median of 5% off (43), but up to 60% too high where a mode is soft, and over three times too high in rutile.", "pressure_at_this_lattice_GPa": -0.2, "static_permittivity": 50.1, "electronic_permittivity": 4.51}, "structure": {"about": "As relaxed above. The first 30 atoms are the film's.", "cell_in_the_plane_A": [[4.195, 0.0], [0.0, 4.195]], "symbols": "Ba O Zr O O Ba O Zr O O Ba O Zr O O Ba O Zr O O Ba O Zr O O Ba O Zr O O Nb N Nb N Nb N Nb N Nb N Nb N Nb N Nb N Nb N Nb N", "positions_A": "0.00 0.01 40.50; 2.10 2.11 40.65; 2.10 2.11 38.61; 4.19 2.11 38.58; 2.10 4.20 38.58; 0.00 4.20 36.43; 2.10 2.11 36.46; 2.10 2.11 34.37; 0.00 2.11 34.37; 2.10 0.01 34.37; 0.00 0.01 32.26; 2.10 2.11 32.27; 2.10 2.11 30.17; 0.00 2.11 30.17; 2.10 0.01 30.17; 0.00 0.01 28.08; 2.10 2.11 28.08; 2.10 2.11 25.98; 0.00 2.11 25.98; 2.10 0.01 25.98; 0.00 0.01 23.89; 2.10 2.11 23.88; 2.10 2.11 21.79; 4.19 2.11 21.79; 2.10 4.20 21.79; 4.19 0.01 19.71; 2.10 2.11 19.70; 2.10 2.11 17.59; 4.19 2.11 17.64; 2.10 0.01 17.64; 2.10 0.01 6.33; 2.10 2.11 6.00; 2.10 2.11 8.27; 2.10 0.01 8.54; 2.10 0.01 10.95; 2.10 2.11 10.57; 2.10 2.11 12.90; 2.10 0.01 13.20; 2.10 0.01 15.50; 2.10 2.11 15.22; 0.00 2.11 6.33; 0.00 0.01 6.00; 4.19 0.01 8.27; 4.19 2.11 8.54; 4.19 2.11 10.95; 4.19 0.01 10.55; 0.00 4.20 12.92; 4.19 2.11 13.20; 4.19 2.11 15.50; 4.19 4.20 15.19"}, "run_times": ["structure search with the learned potential PET-MAD and D3 (50 atoms): 86 s on 16 vCPUs (AMD EPYC).", "r²SCAN+rVV10 relaxation of the stack in our DFT code (50 atoms): 66 s on 16 vCPUs (AMD EPYC).", "r²SCAN+rVV10 gating of the stack with frozen ions in our DFT code, 2 runs (50 atoms): 104 to 122 s each on 16 vCPUs (AMD EPYC).", "r²SCAN+rVV10 gating of the stack with relaxed ions in our DFT code (50 atoms): 295 s on 16 vCPUs (AMD EPYC).", "r²SCAN+rVV10 dielectric response of the bulk crystal in our DFT code (5 atoms): 16 s on 16 vCPUs (AMD EPYC)."]}